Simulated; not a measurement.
{"formula": "C12H11N3", "space_group": "P2_1", "property": "Bader charges", "method": {"name": "r²SCAN+rVV10, with Bader's analysis of the density", "program": "our DFT code", "known_error": "In our tests on over 100 crystals, our DFT code's and VASP's mean charges of an element differed by 0.01 e in the median, and by about 0.3 e at most, in perchlorates, where our DFT code's match a calculation with all the electrons."}, "notes": ["Sites are numbered by element in the order of the structure's list, and are given only where an element's atoms differ by 0.05 e or more.", "A Bader charge is not an oxidation state: in a salt it's usually smaller, and in an alloy it also counts how the atoms share the space.", "Our own script averages the atoms' charges, and gives any maximum of the density on a bond between two like atoms of a non-metal or metalloid to those atoms.", "The remaining notes are on the crystal's structure and ground state.", "In a crystal of molecules, the gap in r²SCAN+rVV10 was typically 35 to 45% narrower than by G₀W₀ in our tests."], "values": {"mean_charges_e": {"C": 0.03, "H": 0.1, "N": -0.48}, "charges_of_unlike_sites_e": {"C1": -0.05, "C2": -0.04, "C3": -0.03, "C4": -0.04, "C5": -0.04, "C6": -0.05, "C7": -0.03, "C8": -0.04, "C9": -0.01, "C10": 0.38, "C11": 0.37, "C12": -0.03, "H1": 0.04, "H2": 0.04, "H3": 0.06, "H4": 0.07, "H5": 0.05, "H6": 0.05, "H7": 0.05, "H8": 0.07, "H9": 0.07, "H10": 0.07, "H11": 0.48, "N1": -0.6, "N2": -0.81, "N3": -0.03}, "mean_basin_volumes_Å3": {"C": 11.0, "H": 6.3, "N": 12.1}}, "structure": {"cell": {"a": 9.625, "b": 5.086, "c": 11.063, "beta": 116.44}, "sites": [["C", "2a", 0.1234, -0.0104, 0.1821], ["C", "2a", 0.1392, 0.8561, 0.6857], ["C", "2a", 0.1445, 0.9634, 0.0662], ["C", "2a", 0.1479, 0.8967, 0.565], ["C", "2a", 0.2032, 0.1861, 0.2751], ["C", "2a", 0.2261, 0.6585, 0.7734], ["C", "2a", 0.2445, 0.1298, 0.0434], ["C", "2a", 0.2446, 0.7372, 0.533], ["C", "2a", 0.3042, 0.3534, 0.2543], ["C", "2a", 0.3253, 0.3242, 0.138], ["C", "2a", 0.3244, 0.5, 0.7419], ["C", "2a", 0.3322, 0.5401, 0.6198], ["H", "2a", 0.0447, 0.8593, 0.1991], ["H", "2a", 0.0637, 0.9785, 0.7112], ["H", "2a", 0.0789, 1.0499, 0.4966], ["H", "2a", 0.0817, 0.8127, -0.0072], ["H", "2a", 0.187, 0.2108, 0.3653], ["H", "2a", 0.2183, 0.6249, 0.867], ["H", "2a", 0.2521, 0.7678, 0.439], ["H", "2a", 0.2628, 0.1099, 0.954], ["H", "2a", 0.367, 0.5052, 0.3264], ["H", "2a", 0.4081, 0.4178, 0.5952], ["H", "2a", 0.4407, 0.4514, 0.0269], ["N", "2a", 0.4111, 0.3092, 0.8384], ["N", "2a", 0.426, 0.4857, 0.1122], ["N", "2a", 0.4949, 0.1697, 0.8016]], "relaxed_in": "r²SCAN+rVV10", "starting_structure": "a measured one from the Crystallography Open Database"}, "ground_state": {"method": "r²SCAN+rVV10", "program": "our DFT code", "energy_above_hull_meV_per_atom": 244, "magnetic_order": "none"}, "notes_on_the_results": {"notes": ["The remaining notes are on the crystal's structure and ground state.", "Its volume ends 7% smaller than in the measured structure from which it began. The calculation leaves out thermal and zero-point expansion."]}, "run_times": {"this_property": ["Our DFT code, r²SCAN+rVV10 single point with Bader charges (52 atoms, 96 k-points): 45 s on 16 vCPUs (AMD EPYC)."]}}